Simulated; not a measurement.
{"formula": "C4H5ErN2O7S", "space_group": "P2_1/c", "property": "relaxed structure and formation energy", "method": {"name": "r²SCAN+rVV10", "program": "our DFT code", "known_error": "On molecular and organic crystals with hydrogen in our tests, none with a Hubbard U, it put 14 formation energies 0.1 eV per atom below their measured enthalpies, and made volumes 5% too small, on average. Its competing phases and elements may have used any of our builds. Put on one zero, their energies agreed within 0.13 meV per atom in nine of ten, but about one magnetic run in fifty ended in another state."}, "notes": ["The hull is built from a list of measured and predicted phases of these elements, in the same method. Most of those were relaxed by a learned potential and then loosely by DFT, which in a few left the potential's cell as it was.", "The formation energy leaves out zero-point energy, which matters with so much hydrogen, and in our tests those of compounds rich in N–H bonds lay 0.06 to 0.19 eV per atom below their measured enthalpies.", "An organic compound can lie far above the hull and still keep, since its bonds change only over high barriers.", "The groups are judged by their atoms' distances, and leave out bonds to metals.", "A label such as C1 counts that element's sites, in the structure's order.", "Our list of phases has no other structure of this formula, so none was compared.", "Er is calculated as trivalent, with its 4f electrons held in the core, so their moment and levels are left out. Its PAW file is pslibrary's, regenerated with an added f projector that was set by agreement with VASP.", "Holding 4f in the core leaves false steps in formation energy from one lanthanide to the next. In our tests against measurement, and relative to La₂O₃, the sesquioxides in plain r²SCAN are bound too weakly by 0.4 eV for each Pr, 0.25 for Nd and 0.1 for Sm, and too strongly by up to 0.1 for Tb to Er and 0.2 for Tm. Gd's and Lu's, with 4f in the valence, are 0.15 and 0.2 too weak on that scale. The steps are smaller in alloys. The energy above the hull mostly cancels these steps. A frozen 4f shell overstates the lanthanides' contraction. In our r²SCAN tests against measured cells, insulators' volumes were typically 2% too large with Pr or Nd and 1 to 2% too small with Dy to Tm, against 0.5% too large with Y, La or Lu.", "The gap in r²SCAN+rVV10 is usually too narrow, but the 4f levels that are left out, above all Pr's and Tb's, can really lie inside a wide gap, and make the real one narrower still."], "values": {"formation_energy_eV_per_atom": -1.213, "energy_above_hull_meV_per_atom": 89, "band_gap_eV": 3.94, "gap_is_direct": true, "least_direct_gap_eV": 3.94, "density_g_per_cm3": 3.27, "volume_Å3_per_atom": 9.96, "magnetic_order_without_4f_moments": "none", "covalent_groups_of_non_metals_per_formula_unit": {"C4H3N2O2": 1, "H2O": 1, "SO4": 1}, "dimensions_of_bonding": 2, "is_polar": false, "nearest_neighbours_Å": {"O–H": 0.98, "N–H": 1.01, "C–H": 1.07, "C–O": 1.26, "C–N": 1.31, "C–C": 1.37, "O–S": 1.46, "Er–O": 2.25}, "neighbours": {"Er": "7 O at 2.25 to 2.44 Å and 1 N at 2.42 Å", "C1": "2 O at 1.26 and 1.27 Å (125° apart) and 1 C at 1.46 Å", "C2": "2 C at 1.37 and 1.46 Å and 1 N at 1.38 Å", "C3": "1 H at 1.07 Å and 2 N at 1.31 and 1.35 Å (N–C–N 110°)", "C4": "1 H at 1.07 Å, 1 N at 1.36 Å and 1 C at 1.37 Å (N–C–C 105°)", "O1": "2 H at 0.98 Å (109° apart) and 1 Er at 2.29 Å", "O2": "1 S at 1.50 Å and 2 Er at 2.31 and 2.44 Å", "O3 and O6": "1 S at 1.47 to 1.49 Å and 1 Er at 2.25 to 2.36 Å", "O4 and O7": "1 C at 1.26 to 1.27 Å and 1 Er at 2.27 to 2.35 Å", "O5": "1 S at 1.46 Å", "N1": "2 C at 1.31 and 1.38 Å (106° apart) and 1 Er at 2.42 Å", "N2": "1 H at 1.01 Å and 2 C at 1.35 and 1.36 Å (C–N–C 108°)", "H1 and H2": "1 O at 0.98 Å, facing 1 O at 1.75 to 1.84 Å (O–H···O 162 to 163°)", "H3": "1 N at 1.01 Å, facing 1 O at 2.20 Å (N–H···O 124°)", "H4 and H5": "1 C at 1.07 Å", "S": "4 O at 1.46 to 1.50 Å"}, "lowest_mixture_of_other_formulas": [{"formula": "(NH4)2SO4", "space_group": "Pna2_1", "share_of_atoms": 0.469, "formation_energy_eV_per_atom": -0.92, "structure_is_from": "the Materials Project"}, {"formula": "Er2(CO3)3", "space_group": "I2_13", "share_of_atoms": 0.35, "formation_energy_eV_per_atom": -2.482, "structure_is_by_analogy": true}, {"formula": "C", "share_of_atoms": 0.125}, {"formula": "N2", "space_group": "P4_2/mnm", "share_of_atoms": 0.037, "formation_energy_eV_per_atom": -0.047, "structure_is_from": "the Materials Project"}, {"formula": "S", "share_of_atoms": 0.019}], "energy_above_that_mixture_meV_per_atom": 89}, "measured": ["Measured at an unlisted temperature: a = 11.147 Å, b = 6.447 Å, c = 12.039 Å and β = 107.77° (Sun and Yang, Dalton Transactions, 2007; COD 7005854). The relaxed volume is 3.3% smaller. In the measured cell, the relaxed fractional coordinates put every atom but H within 0.06 Å of its measured place, and every H within 0.25 Å. A measured place of H is often rough, above all where it was found with X-rays, which hardly see H and put it too near the atom that it is bonded to.", "Measured: volume 10.30 Å³/atom (293 K, diffraction)."], "structure": {"cell": {"a": 11.023, "b": 6.361, "c": 11.926, "beta": 107.62}, "sites": [["Er", "4e", 0.1593, 0.1363, 0.1053], ["C", "4e", 0.2728, 0.2241, 0.8905], ["C", "4e", 0.3878, 0.2344, 0.9917], ["C", "4e", 0.4869, 0.2292, 0.1774], ["C", "4e", 0.4855, 0.7382, 0.9969], ["O", "4e", 0.043, 0.0234, 0.2235], ["O", "4e", 0.0494, 0.679, 0.5096], ["O", "4e", 0.1329, 0.012, 0.6004], ["O", "4e", 0.174, 0.1564, 0.9133], ["O", "4e", 0.1997, 0.6238, 0.9387], ["O", "4e", 0.2613, 0.6946, 0.6279], ["O", "4e", 0.2773, 0.2185, 0.2912], ["N", "4e", 0.3725, 0.214, 0.1014], ["N", "4e", 0.425, 0.7434, 0.8792], ["H", "4e", 0.0355, 0.0576, 0.8114], ["H", "4e", 0.0831, 0.5258, 0.8037], ["H", "4e", 0.3302, 0.7236, 0.8414], ["H", "4e", 0.4324, 0.7197, 0.0584], ["H", "4e", 0.4904, 0.7228, 0.2286], ["S", "4e", 0.1624, 0.6768, 0.0423]], "relaxed_in": "r²SCAN+rVV10", "before_relaxation": {"source": "a measured one from the Crystallography Open Database", "space_group": "P2_1/c", "cell": {"a": 11.147, "b": 6.447, "c": 12.039, "beta": 107.77}, "sites": [["Er", "4e", 0.1596, 0.1409, 0.1055], ["C", "4e", 0.2728, 0.2243, 0.8912], ["C", "4e", 0.3881, 0.2344, 0.9922], ["C", "4e", 0.4857, 0.23, 0.1748], ["C", "4e", 0.4883, 0.7399, 0.9975], ["O", "4e", 0.0428, 0.0286, 0.2233], ["O", "4e", 0.0496, 0.6804, 0.5102], ["O", "4e", 0.1341, 0.0063, 0.6026], ["O", "4e", 0.1738, 0.1593, 0.9136], ["O", "4e", 0.2004, 0.626, 0.9431], ["O", "4e", 0.2594, 0.6899, 0.6289], ["O", "4e", 0.2785, 0.2212, 0.2928], ["N", "4e", 0.3725, 0.2165, 0.1009], ["N", "4e", 0.4273, 0.7455, 0.8803], ["H", "4e", 0.0196, 0.0358, 0.8166], ["H", "4e", 0.0724, 0.5302, 0.7878], ["H", "4e", 0.3473, 0.7351, 0.8477], ["H", "4e", 0.4526, 0.7223, 0.0574], ["H", "4e", 0.4963, 0.7234, 0.2446], ["S", "4e", 0.1623, 0.6796, 0.0444]]}}, "notes_on_the_results": {"notes": ["DFT reaches this structure both by itself and after a learned potential has taken the relaxation's first steps. No distortion of lower symmetry was looked for, except any that an order of spins or orbitals brings, so the crystal may be unstable against one.", "Through its 7 O and 1 N, Er shares edges with 1 Er and 1 S, and corners with 2 S. Through its 4 O, S shares an edge with 1 Er, and corners with 2 Er. That count leaves out C.", "The strongest bonds, judged by their lengths, form layers, and the shortest contact between those is O–H at 2.20 Å. Between atoms other than H it is O–N at 2.88 Å.", "The formation energy is relative to hcp Er (taken without spin, though weak 5d moments would lower that metal by about 20 meV per atom in r²SCAN with 4f frozen), graphite, O₂ molecules, N₂ molecules, H₂ molecules and orthorhombic S₈.", "The relaxed crystal is itself among the listed phases, and the Materials Project or the COD lists a sample in its space group.", "No moments survive from a start with parallel spins.", "The band gap is direct, at Γ. The valence bands are as high at the zone-boundary point k = (0.5, 0, 0), to within 0.01 eV. Here k is in the reciprocal axes of the conventional cell."]}, "run_times": {"relaxation_and_ground_state": ["The learned potential PET-OMat, first guess at the structure, which DFT may not use (80 atoms): 26 s on 4 vCPUs (AMD EPYC).", "Our DFT code, r²SCAN+rVV10 single point, 2 runs (80 atoms, 12 k-points, spin-polarised): 16 to 19 s each on 16 vCPUs (AMD EPYC).", "Our DFT code, r²SCAN+rVV10 relaxation, 4 runs (80 atoms): from 26 s (12 k-points, 7 steps) to 39 s (12 k-points, 12 steps) on 16 vCPUs, summing to 2.1 min.", "Our DFT code, r²SCAN+rVV10 single point with band energies, 3 runs (80 atoms, 12 k-points): from 16 s (bands at 10 k-points) to 34 s (bands at 48 k-points) on 16 vCPUs (AMD EPYC), summing to 76 s.", "Together these used 65 vCPU-minutes."]}}